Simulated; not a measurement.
{"formula": "C16H17ClN4OS", "space_group": "P-1", "property": "Bader charges", "method": {"name": "r²SCAN+rVV10, with Bader's analysis of the density", "program": "our DFT code", "known_error": "In our tests on over 100 crystals, our DFT code's and VASP's mean charges of an element differed by 0.01 e in the median, and by about 0.3 e at most, in perchlorates, where our DFT code's match a calculation with all the electrons."}, "notes": ["Sites are numbered by element in the order of the structure's list, and are given only where an element's atoms differ by 0.05 e or more.", "A Bader charge is not an oxidation state: in a salt it's usually smaller, and in an alloy it also counts how the atoms share the space.", "Our own script averages the atoms' charges, and gives any maximum of the density on a bond between two like atoms of a non-metal or metalloid to those atoms.", "The remaining notes are on the crystal's structure and ground state.", "In a crystal of molecules, the gap in r²SCAN+rVV10 was typically 35 to 45% narrower than by G₀W₀ in our tests."], "structure": {"cell": {"a": 7.411, "b": 9.587, "c": 11.54, "alpha": 100.19, "beta": 90.51, "gamma": 100.37}, "sites": [["C", "2i", 0.0195, 0.1625, 0.4236], ["C", "2i", 0.0374, 0.6685, 0.3961], ["C", "2i", 0.0663, 0.2912, 0.5068], ["C", "2i", 0.1109, 0.2188, 0.9814], ["C", "2i", 0.1815, 0.5339, 0.6775], ["C", "2i", 0.1861, 0.1897, 0.096], ["C", "2i", 0.2162, 0.7542, 0.3744], ["C", "2i", 0.2235, 0.3532, 0.9452], ["C", "2i", 0.2408, 0.787, 0.2617], ["C", "2i", 0.2411, 0.3796, 0.4967], ["C", "2i", 0.2432, 0.4827, 0.0458], ["C", "2i", 0.3216, 0.4486, 0.1569], ["C", "2i", 0.3614, 0.7926, 0.4581], ["C", "2i", 0.4109, 0.8564, 0.2347], ["C", "2i", 0.4402, 0.1092, 0.6849], ["C", "2i", 0.4672, 0.1418, 0.573], ["H", "2i", 0.032, 0.7677, 0.0069], ["H", "2i", 0.069, 0.3434, 0.2033], ["H", "2i", 0.0982, 0.102, 0.1283], ["H", "2i", 0.11, 0.1242, 0.9126], ["H", "2i", 0.1091, 0.5122, 0.0649], ["H", "2i", 0.1277, 0.7583, 0.1971], ["H", "2i", 0.1597, 0.3776, 0.8673], ["H", "2i", 0.2495, 0.3038, 0.269], ["H", "2i", 0.3241, 0.1655, 0.0876], ["H", "2i", 0.3303, 0.5771, 0.0218], ["H", "2i", 0.3288, 0.5365, 0.2317], ["H", "2i", 0.3073, 0.056, 0.7078], ["H", "2i", 0.3424, 0.7708, 0.5467], ["H", "2i", 0.3599, 0.3321, 0.9209], ["H", "2i", 0.3537, 0.1128, 0.5083], ["H", "2i", 0.42, 0.5565, 0.584], ["H", "2i", 0.4575, 0.4201, 0.1452], ["O", "2i", 0.3473, 0.3567, 0.4149], ["N", "2i", 0.0069, 0.9421, 0.6471], ["N", "2i", 0.0174, 0.4498, 0.6855], ["N", "2i", 0.1998, 0.3206, 0.1893], ["N", "2i", 0.2907, 0.4952, 0.5864], ["S", "2i", 0.2534, 0.6871, 0.7757], ["Cl", "2i", 0.4385, 0.8988, 0.0946]], "relaxed_in": "r²SCAN+rVV10", "starting_structure": "a measured one from the Crystallography Open Database"}, "values": {"mean_charges_e": {"C": 0.27, "H": 0.13, "O": -1.26, "N": -1.26, "S": -0.05, "Cl": -0.26}, "charges_of_unlike_sites_e": {"C1": 0.92, "C2": 0.61, "C3": 0.09, "C4": 0.01, "C5": 0.72, "C6": 0.28, "C7": -0.01, "C8": 0.01, "C9": 0.03, "C10": 1.43, "C11": 0.02, "C12": 0.27, "C13": -0.03, "C14": 0.02, "C15": 0.0, "C16": -0.02, "H1": 0.02, "H2": 0.47, "H3": 0.06, "H4": 0.03, "H5": 0.01, "H6": 0.08, "H7": 0.02, "H8": 0.51, "H9": 0.06, "H10": 0.03, "H11": 0.07, "H12": 0.12, "H13": 0.09, "H14": 0.0, "H15": 0.08, "H16": 0.53, "H17": 0.06, "N1": -1.29, "N2": -1.28, "N3": -1.12, "N4": -1.34}, "mean_basin_volumes_Å3": {"C": 9.2, "H": 5.7, "O": 16.5, "N": 15.7, "S": 33.5, "Cl": 29.8}}, "ground_state": {"method": "r²SCAN+rVV10", "program": "our DFT code", "energy_above_hull_meV_per_atom": 212, "magnetic_order": "none"}, "notes_on_the_results": {"notes": ["The basins leave out 3% of the cell, where the density is under 0.001 electrons per bohr³."]}, "run_times": {"this_property": ["Our DFT code, r²SCAN+rVV10 single point with Bader charges (80 atoms, 60 k-points): 29 s on 16 vCPUs (AMD EPYC)."]}}